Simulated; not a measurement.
{"formula": "HgRh2Se4", "space_group": "Fd-3m", "property": "point defect", "of": {"defect": "Se on Hg's site"}, "method": {"name": "HSE06 supercell at one k-point, with the atoms held where r²SCAN left them after a search in PBEsol, and corrected for its size", "program": "VASP 6.6.1, with our DFT code for the band gap and the permittivities, and pydefect 0.10.1 for the correction"}, "notes": ["Charges from +4 to 0 were calculated, in a supercell of 56 atoms whose images lie 10.7 Å apart. There, at one mean-value k-point, away from Γ, VASP relaxed 18 defect structures with PBEsol, and then, with r²SCAN, the best at each charge that the defect held. A relaxation stops, often at its first step in the second functional, once it is predicted to gain under 4 meV more in the first or 8 meV in the second, and that gain is counted. One that runs out of steps may have up to 50 meV left. The size correction (after Kumagai and Oba) uses a static permittivity of 19.0, from our DFT code's perturbation theory with r²SCAN. That functional gives this crystal a direct gap of only 0.50 eV, so the permittivity is a rough one, from a coarse k-mesh that avoids the points of high symmetry.", "Only the nearest neighbours are listed, so longer bonds may be left out."], "caution": "Some of these results are doubtful; see the notes after them.", "structure": {"origin_choice": 2, "cell": {"a": 10.717}, "sites": [["Hg", "8a", 0.125, 0.125, 0.125], ["Rh", "16d", 0.5, 0.5, 0.5], ["Se", "32e", 0.268, 0.268, 0.268]], "relaxed_in": "r²SCAN", "starting_structure": "a calculated one, made by putting other elements into a structure from the Materials Project or the Crystallography Open Database and relaxing it with the learned potential PET-OMat"}, "values": {"host_band_gap_eV": 0.95, "stable_charges": [0], "further_charges_may_be_stable": true, "transition_levels": []}, "ground_state": {"method": "r²SCAN", "program": "our DFT code", "energy_above_hull_meV_per_atom": 2, "magnetic_order": "none"}, "notes_on_the_results": {"notes": ["VASP then ran HSE06 on two of the defect's structures and on the perfect cell, with the atoms held. Those are the states that were stable in r²SCAN or might become so, and the hybrid hasn't tested any other charge. The valence-band top is the perfect cell's highest level, moved by r²SCAN's step from its k-point to the true top, and the gap of 1.0 eV is HSE06's by our DFT code. These values leave out spin–orbit coupling, which narrows the ground state's gap by 0.09 eV.", "The defect is neutral at every Fermi level, with no level found in the gap. No positive state was found to be stable in the gap (though the crossing (+2/0) lies only 0.06 eV inside the valence band). No negative state was found to be stable in the gap.", "Counting from the valence-band top, the study from r²SCAN's energies, in the same gap, has (+2/0) unsettled at 0.11 eV.", "At a charge of 0, it has 3 Se at 2.55 Å, where Hg had 4 Se at 2.65 Å (of which 1 Se is now 3.42 Å away), and lies 0.8 Å off the site.", "No run was made at a negative charge, since the search stops where PBEsol shows no level of the defect's own for more electrons, so such a state isn't ruled out. Not every starting structure settled in the search for a distortion that traps an electron at a charge of +2, so a lower state at a charge of +1 may have been missed.", "The remaining notes are on the crystal's structure and ground state.", "In r²SCAN, a gap as narrow as this crystal's is often half the real one, or less."], "on_the_method": {"known_error": "This sort of defect wasn't checked systematically, but donors' levels deeper than 0.1 eV were 0.3 eV from measured ones on average, and anion vacancies' 0.5 eV."}}, "run_times": {"this_property": ["Our DFT code, r²SCAN single point (14 atoms, 3×3×3 k-mesh): 9 s on 4 vCPUs (Intel Xeon).", "Our DFT code, HSE06 single point with band energies (14 atoms, 4×4×4 k-mesh, bands at 2 k-points): 2.0 min on 16 vCPUs (Intel Xeon).", "Our DFT code, HSE06 single point (14 atoms, 4×4×4 k-mesh): 22 s on 16 vCPUs (AMD EPYC).", "Our DFT code, r²SCAN single point with band energies (14 atoms, 4×4×4 k-mesh, bands at 4 k-points): 17 s on 4 vCPUs (Intel Xeon).", "Our DFT code, r²SCAN DFPT permittivity and Born charges with their ground state (14 atoms, 3×3×3 k-mesh): 8.6 min on 4 vCPUs (Intel Xeon).", "Our DFT code, r²SCAN DFPT Γ-point phonons with their ground state (14 atoms, 3×3×3 k-mesh): 14 min on 16 vCPUs (Intel Xeon).", "pydefect, finite-size charge corrections, 15 runs: 2 to 4 s each on 4 vCPUs, summing to 40 s.", "Its runs, timed or not, include those on the perfect crystal, and the semilocal search for the defect's structures."]}}